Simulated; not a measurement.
{"formula": "La10Sn3Sb3", "space_group": "P-62m", "property": "magnetic ground state among collinear orders", "method": {"name": "r²SCAN", "program": "dft", "known_error": "On metals with no moment on V to Ni or in an f shell in our tests, it told rightly whether a magnet has a net moment or is an antiferromagnet in 4 of 7, gave moments to 7 of 18 that have no magnetic order, and made weak magnets' moments several times too large. Its competing phases and elements may have used any of our builds. Put on one zero, their energies agreed within 0.13 meV per atom in nine of ten, but about one magnetic run in fifty ended in another state."}, "notes": ["The moments are spins alone, and a site's is that within a sphere whose radius is about 0.4 of its atom's shortest bond.", "A label such as La1 counts that element's sites, in the structure's order.", "The values with spin–orbit coupling rest on a further run, with no atom moved and the spins started along c. All the others leave it out.", "r²SCAN can give a metal moments that are too large, or that the real one lacks, and can choose the wrong order."], "caution": "Some of these results are doubtful; see the notes after them.", "structure": {"cell": {"a": 9.622, "c": 6.791}, "sites": [["La", "3f", 0.259, 0, 0], ["La", "3g", 0.74, 0, 0.5], ["La", "4h", "1/3", "2/3", 0.2485], ["Sn", "3f", 0.6158, 0, 0], ["Sb", "3g", 0.3821, 0, 0.5]], "relaxed_in": "r²SCAN", "starting_structure": "a calculated one from the Alexandria database"}, "values": {"magnetic_order": "ferromagnetic", "kind_of_order_is_decided_in_this_method": true, "net_moment_μB_per_formula_unit": 6.42, "magnetisation_T": 0.14, "site_moments_μB": {"La1": 0.24, "La2": 0.19, "La3": 0.43, "Sn": -0.07, "Sb": -0.05}, "spin_polarisation_at_fermi_level_percent": -7, "with_spin_orbit": {"sizes_of_spin_moments_μB": {"La": {"from": 0.19, "to": 0.42}}, "net_spin_moment_μB_per_formula_unit": 6.34}, "without_it_on_the_same_k_points": {"sizes_of_spin_moments_μB": {"La": {"from": 0.19, "to": 0.42}}, "net_spin_moment_μB_per_formula_unit": 6.35}, "list_of_orders": [{"order": "parallel spins", "energy_meV_per_magnetic_atom": 0}, {"order": "parallel spins (0.3 μB on only 7/10 of the La)", "energy_meV_per_magnetic_atom": 9.7}, {"order": "spins opposed in all of the La3–La3 pairs at 3.42 Å (0.2 μB on only 7/10 of the La)", "energy_meV_per_magnetic_atom": 30}, {"order": "no moments", "energy_meV_per_magnetic_atom": 44}]}, "ground_state": {"method": "r²SCAN", "program": "dft", "energy_above_hull_meV_per_atom": 8}, "notes_on_the_results": {"notes": ["By their coarse meshes of k-points, the list's energies can be several meV off.", "The polarisation is averaged over about 0.1 eV, and is negative since it favours the minority spin.", "This is the lowest state found from eight collinear starts. The list's distances and energies, per magnetic atom, are from rougher runs with fewer k-points, on the structure relaxed from parallel spins. With the two compared states relaxed and with the full k-points, the best other state lies 23 meV per magnetic atom higher. The atoms that count as magnetic here are 7/10 of the La."]}}